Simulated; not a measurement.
{"formula": "La5Sn2Sb2", "space_group": "Cmce", "property": "relaxed structure and formation energy", "method": {"name": "r²SCAN+rVV10", "program": "dft", "known_error": "On compounds with a large volume per atom in our tests, it missed measured formation enthalpies by 0.06 eV per atom and volumes by 1.7% on average. Its competing phases and elements may have used any of our builds. Put on one zero, their energies agreed within 0.13 meV per atom in nine of ten, but about one magnetic run in fifty ended in another state."}, "notes": ["A learned potential took the relaxation's first steps, and DFT finished it. No distortion of lower symmetry was looked for, except any that an order of spins or orbitals brings, so the crystal may be unstable against one.", "The values with spin–orbit coupling rest on a further run, with no atom moved and the spins started along c. All the others leave it out.", "The hull is built from a list of measured and predicted phases of these elements, in the same method. Most of those were relaxed by a learned potential and then loosely by DFT, which in a few left the potential's cell as it was.", "The states at the Fermi level are averaged over about 0.1 eV.", "A label such as La1 counts that element's sites, in the structure's order.", "The formation energy is relative to double hcp La, grey Sn and rhombohedral Sb.", "Our list of phases has no other structure of this formula, so none was compared."], "caution": "Some of these results are doubtful; see the notes after them.", "values": {"formation_energy_eV_per_atom": -1.174, "energy_above_hull_meV_per_atom": 0, "cohesive_energy_eV_per_atom": 4.92, "band_gap_eV": 0.0, "states_at_fermi_level_per_eV_per_atom": 0.72, "unenhanced_sommerfeld_coefficient_mJ_per_K2_per_mol_of_atoms": 1.69, "density_g_per_cm3": 6.58, "volume_Å3_per_atom": 32.97, "magnetic_order": "ferromagnetic", "kind_of_order_is_decided_in_this_method": true, "net_moment_μB_per_formula_unit": 0.93, "formation_energy_with_spin_orbit_eV_per_atom": -1.178, "band_gap_with_spin_orbit_eV": 0.0, "states_at_fermi_level_with_spin_orbit_per_eV_per_atom": 0.7, "dimensions_of_bonding": 3, "is_polar": false, "nearest_neighbours_Å": {"Sn–Sn": 3.08, "La–Sb": 3.3, "La–Sn": 3.3}, "neighbours": {"La1": "2 Sb at 3.30 Å, 4 Sn (2 at 3.37 and 2 at 3.38 Å) and 8 La (4 at 3.85 and 4 at 3.90 Å)", "La2": "3 Sn (1 at 3.30 and 2 at 3.41 Å), 3 Sb (1 at 3.31, 1 at 3.32 and 1 at 3.38 Å) and 3 La (1 at 3.85 and 2 at 3.90 Å)", "Sn": "1 Sn at 3.08 Å and 8 La at 3.30 to 3.41 Å", "Sb": "7 La at 3.30 to 3.38 Å"}, "lowest_mixture_of_other_formulas": [{"formula": "La4Sn2Sb", "space_group": "I-42d", "share_of_atoms": 0.778, "formation_energy_eV_per_atom": -1.074, "structure_is_from": "Alexandria"}, {"formula": "LaSb", "space_group": "Fm-3m", "share_of_atoms": 0.222, "formation_energy_eV_per_atom": -1.52, "structure_is_from": "the Materials Project"}], "energy_above_that_mixture_meV_per_atom": -1}, "structure": {"cell": {"a": 16.19, "b": 8.531, "c": 8.594}, "sites": [["La", "4a", 0, 0, 0], ["La", "16g", 0.1374, 0.1735, 0.3308], ["Sn", "8f", 0, 0.127, 0.6274], ["Sb", "8d", 0.2036, 0, 0]], "relaxed_in": "r²SCAN+rVV10", "before_relaxation": {"source": "a calculated one from the Alexandria database", "space_group": "Cmce", "cell": {"a": 16.23, "b": 8.551, "c": 8.619}, "sites": [["La", "4a", 0, 0, 0], ["La", "16g", 0.138, 0.1735, 0.3305], ["Sn", "8f", 0, 0.1269, 0.6276], ["Sb", "8d", 0.2031, 0, 0]]}}, "notes_on_the_results": {"notes": ["The relaxed crystal is itself among the listed phases, one from Alexandria.", "DFT often gives a metal weak moments that the real one lacks, so this one's may not be real."]}, "run_times": {"relaxation_and_ground_state": ["The learned potential PET-MAD, first guess at the structure, which DFT may not use (18 atoms): 12 s on 4 vCPUs (AMD EPYC).", "r²SCAN+rVV10 single point, 14 runs: from 10 s (18 atoms, 90 k-points, light settings) to 3.0 min (36 atoms, 72 k-points, spin-polarised, light settings) on 16 vCPUs (AMD EPYC), summing to 13 min.", "r²SCAN+rVV10 relaxation (18 atoms, 72 k-points, spin-polarised, 6 steps): 55 s on 16 vCPUs (AMD EPYC).", "r²SCAN+rVV10 single point with band energies (18 atoms, 144 k-points, bands at 84 k-points, spin-polarised): 93 s on 16 vCPUs (AMD EPYC).", "r²SCAN+rVV10 single point with density of states (18 atoms, 36 k-points, 288-point k-mesh for the density of states, spin-polarised): 52 s on 16 vCPUs (AMD EPYC).", "r²SCAN+rVV10+SOC single point with density of states (18 atoms, 36 k-points, 288-point k-mesh for the density of states): 3.9 min on 16 vCPUs (AMD EPYC).", "Together these used 5.4 vCPU-hours."]}}